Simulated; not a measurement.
{"formula": "Bi2O3", "space_group": "Pccn", "property": "point defect", "of": {"defect": "O vacancy", "site": ["O", "4c", 0.25, 0.25, 0.4902]}, "method": {"name": "r²SCAN supercell at one k-point, searched from several starting structures in PBEsol, corrected for its size, and set against HSE06's band edges", "program": "VASP 6.6.1, with our DFT code for the band edges and the permittivity, and pydefect 0.10.1 for the correction", "known_error": "Seven anion vacancies' levels were 0.6 eV from measured ones on average; formation energies were 0.5 eV off for Schottky and Frenkel pairs, nearly all in halides, and a like calculation of neutral oxygen vacancies was 0.8 eV off."}, "notes": ["Charges from +2 to −2 were calculated, in a supercell of 80 atoms whose images lie 11.2 Å apart. There, at one mean-value k-point, away from Γ, VASP relaxed twelve defect structures with PBEsol, and then, with r²SCAN, the best at each charge that the defect held. A relaxation stops, often at its first step in the second functional, once it is predicted to gain under 4 meV more in the first or 8 meV in the second, and that gain is counted. One that runs out of steps may have up to 50 meV left. The size correction (after Kumagai and Oba) uses a static permittivity of 15 to 63 by axis. Of two sites it is on the one that is lowest at a charge of +2, by 0.00 eV in PBEsol. Its other charges were started only there, and on another site its levels may differ."], "caution": "Some of these results are doubtful; see the notes after them.", "values": {"host_band_gap_eV": 3.27, "stable_charges": [2, 0, -2], "further_charges_may_be_stable": true, "transition_levels": [{"charges": "+2/0", "above_valence_band_eV": 2.49, "below_conduction_band_eV": 0.78}, {"charges": "0/-2", "above_valence_band_eV": 3.15, "below_conduction_band_eV": 0.12}], "formation_energy_with_fermi_level_at_valence_band_top_eV": {"+2": -3.46, "0": 1.52, "-1": 4.75, "-2": 7.82}, "formation_energy_with_fermi_level_in_mid_gap_eV": -0.19, "growth_for_these_energies": {"favours_the_defect": "most", "chemical_potentials_from_elements_at_0_K_eV": {"O": -2.13}, "in_equilibrium_with": ["elemental Bi"]}, "opposite_growth": {"chemical_potentials_from_elements_at_0_K_eV": {"O": -1.1}, "in_equilibrium_with": ["O₂ gas at 1000 K and 1 bar"], "adds_to_formation_energy_eV": 1.03}}, "structure": {"cell": {"a": 5.118, "b": 12.689, "c": 5.602}, "sites": [["Bi", "8e", 0.0418, 0.1261, 0.1823], ["O", "4c", 0.25, 0.25, 0.4902], ["O", "8e", 0.1256, 0.0575, 0.8343]], "relaxed_in": "r²SCAN", "starting_structure": "a measured one from the Crystallography Open Database"}, "ground_state": {"method": "r²SCAN", "program": "our DFT code", "energy_above_hull_meV_per_atom": 0, "magnetic_order": "none"}, "notes_on_the_results": {"notes": ["Aligned by the mean electrostatic potential, HSE06's valence-band top lies 0.44 eV below r²SCAN's, and its conduction-band bottom 0.17 eV above r²SCAN's, whose gap is 2.67 eV with the supercell's settings. These values leave out spin–orbit coupling, which narrows the ground state's gap by 0.09 eV. Unless it is said below, a deep level stays put while those edges move, so its depth changes by that edge's shift.", "The level (+2/0) takes more than one electron at once, but there the charge +1 lies 0.06 eV higher with its electron self-trapped (and its self-interaction taken out), so near that a negative U isn't shown. The level (0/−2) takes more than one electron at once, but there the charge −1 lies 0.08 eV higher, so near that a negative U isn't shown.", "At a charge of +2, its 4 nearest Bi (at first 2.18 to 2.57 Å away) move by 0.1 to 0.4 Å outwards. At a charge of 0, its 4 nearest Bi (at first 2.18 to 2.57 Å away) move by up to 0.1 Å outwards and 0.3 Å inwards. At a charge of −2, its 4 nearest Bi (at first 2.18 to 2.57 Å away) move by up to 0.1 Å outwards and 0.5 Å inwards.", "The following capture's numbers are only for information, and aren't settled, since one of its two states is never stable. At a charge of +1 the defect can capture a hole from the valence-band top, which frees 2.55 eV. The atoms then move, by 7.8 amu^½ Å in mass-weighted distance, and give 1.17 eV to phonons, so the emission peaks at 1.39 eV. Of that relaxation, 0.29 eV is the correction for the cell's size, mostly for the ions' polarisation beyond it. The motion and its forces are only those within the cell. By the forces that set off that motion, the phonons' mean energy is 35 meV, and so the Huang–Rhys factor is 33. That makes the band 0.48 eV wide at half its height in the cold, and 0.62 eV at 300 K. The two states' parabolas cross 0.41 eV up, which is the classical barrier to capture without light. Any error in HSE06's gap passes into these energies. This capture is at the level (+2/+1), 2.55 eV above the valence-band top and 0.72 eV below the conduction-band bottom. That isn't among the levels above, since the state at a charge of +1 misses being stable by 0.06 eV where it comes nearest. In that state the electron traps itself. 45% of its orbital is on one Bi, with 14% in all on two O nearby. The Bi's 4 bonds to O, of 2.08 to 2.65 Å, change by between −0.12 and +0.29 Å. The Bi moves 0.40 Å relative to those neighbours.", "That near the conduction-band bottom, and at so high a charge, (0/−2) may not lie in the gap at all, given the error of the correction for the cell's size.", "With the Fermi level at the valence-band top, the formation energy is −0.91 eV at a charge of +1. By these runs that charge is never stable.", "O₂ is taken as no richer than at 1000 K and 1 bar, and all else is at 0 K. With the Fermi level less than 1.73 eV above the valence-band top its energy is below zero, so it would form until it had pushed the Fermi level back.", "The level (0/−2) lies inside r²SCAN's own conduction band, and would leave the gap if it moved with that edge to HSE06's. In such a compound of Bi, HSE06's gap may be too wide as well as too narrow, and the levels' depths err with it. The edges' error also passes into the formation energies of charged states, and of those with a shallow or localised carrier.", "Another form of this crystal is 3 meV per atom lower, so this one may be unstable to a distortion that this supercell can't hold.", "The remaining notes are on the crystal's structure and ground state.", "Without spin–orbit coupling, a wide gap in r²SCAN of an oxide of Bi is typically within about 10% of the measured edge of absorption."]}, "run_times": {"this_property": ["Our DFT code, r²SCAN single point (20 atoms, 24 k-points): 14 s on 4 vCPUs (AMD EPYC).", "Our DFT code, HSE06 single point (20 atoms, 24 k-points): 51 s on 16 vCPUs (AMD EPYC).", "Our DFT code, r²SCAN single point with band energies (20 atoms, 64 k-points, bands at 4 k-points): 18 s on 4 vCPUs (AMD EPYC).", "Our DFT code, r²SCAN DFPT Γ-point phonons, permittivity and Born charges with their ground state (20 atoms, 48 k-points, further k-points of its own for the field's response): 1.7 min on 16 vCPUs (AMD EPYC).", "Our DFT code, r²SCAN DFPT Γ-point phonons with their ground state (20 atoms, 168 k-points): 2.4 min on 16 vCPUs (AMD EPYC).", "pydefect, finite-size charge corrections, 19 runs: 2 to 7 s each on 4 vCPUs, summing to 63 s.", "Its runs, timed or not, include those on the perfect crystal, and any on an element, but not those behind its hull of competing phases."]}}